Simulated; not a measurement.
{"fragment": "SiF3I", "formula": "SiF3I", "face": "NbSi₂(10-12)", "about": "Part of a network of reactions for the thermal atomic layer deposition of NbSi2 on itself. The slab was cut from the crystal at rev-vdW-DF2's lattice (a = 4.810, c = 6.607 Å), and is 7.6 Å thick, with its lowest 52% of atoms held and Si outermost. In rev-vdW-DF2 it had the lowest surface energy, by only 1 to 3%, of 24 endings of 6 low-index faces that aren't polar, each in its smallest cell, at chemical potentials midway between those of the film's equilibria with its two neighbouring solids. In rev-vdW-DF2's tests of this slab with Cl, CO and an adatom, a finer k-mesh than the energies' moved an energy of adsorption by up to 0.006 eV (0.5%), a wider cell (where the site was the same) by 0.01 eV (1.0%), and more held layers by 0.03 eV (2.5%), where the percentages are of those energies' mean size.", "method": "Plane-wave PAW DFT. rev-vdW-DF2 made the structures and vibrations, from starts that learned potentials proposed, and r²SCAN+rVV10, optB88-vdW and RPBE are single points on those structures. optB88-vdW is close kin to rev-vdW-DF2, so their agreement shows little, and RPBE has no dispersion, so it binds large fragments too weakly. A star marks what is adsorbed. Each fragment is alone in its cell on a clean face, where a film that grows is crowded and rough. Energies are electronic, with no zero-point energy unless they say so. The slab is Nb27Si60, with its lowest 45 atoms held, in a cell of 1.53 nm² by 25 Å, with a dipole correction. Its k-mesh is 2×2 shifted for structures and 3×3 shifted for energies, which are extrapolated from a Gaussian smearing of 0.2 eV. Each energy had a search for lower electronic states. rev-vdW-DF2's also tested for a magnet, and the other methods have spin only where it found one. Free molecules and solids were relaxed in rev-vdW-DF2 too, in cells and meshes of their own, and each method has one cutoff for them and the slab. Atoms count as bonded within 1.22 times the sum of their covalent radii plus 0.1 Å, and hollows of different stacking aren't told apart. Wavenumbers are with the slab held still, so by the reduced mass the stretch of a bond to one of its atoms is too low, by up to about half where that atom is much the lighter.", "search": "The learned potential PET-MAD relaxed 112 starts, which were made by bringing the free molecule down onto the face, so a form that lies behind a barrier isn't among them. It then tried 96 changes to the lowest. Another learned potential relaxed 144 more starts. DFT relaxed 5 of the proposed structures.", "known_errors": ["Against 9 binding energies of H, O and small molecules on Ru, Rh and Ir, derived from measurements, the mean absolute error was 0.33 eV (29% of the mean size) in rev-vdW-DF2, 0.49 (43%) in r²SCAN+rVV10, 0.33 (29%) in optB88-vdW and 0.29 (25%) in RPBE. In rev-vdW-DF2, all of them were too strong. RPBE's error is mostly that of NH₃ and two alkanes, which it binds too weakly or not at all. In rev-vdW-DF2, 7 differences between them of over 0.2 eV (0.61 on average) were 25% off, and 100% had the right sign. So rev-vdW-DF2 missed our pass mark (0.2 eV and 25%, with differences under 50% off and 85% right in sign). Trends between faces are barely tested. No measured case had a halogen, a precursor or a large ligand, or was on Mo or a compound.", "A random 75 early fragments were searched again, about three times as hard and from another seed. In rev-vdW-DF2 that found a state over 0.1 eV lower (3% of a mean formation energy) in 6 of them, by at most 0.8 eV. The larger ones among them had had about 50 to 65 starts on PET-MAD, where later ones have 112."], "adsorption_energy_eV": {"reaction": "SiF3I(g) → SiF3I*", "rev-vdW-DF2": -0.35, "r²SCAN+rVV10": -0.36, "optB88-vdW": -0.39, "RPBE": 0.28, "range": "0.67 eV, 194% of their mean size (0.04 eV without RPBE)", "signs": "differ, but only by RPBE's"}, "formation_energy_eV": {"reaction": "3 HF(g) + SiH4(g) + HI(g) → SiF3I* + 4 H2(g)", "rev-vdW-DF2": -4.77, "r²SCAN+rVV10": -5.1, "optB88-vdW": -4.99, "RPBE": -3.7, "range": "1.40 eV, 30% of their mean size (0.33 eV without RPBE)", "signs": "agree"}, "desorption": {"about": "Whole, by detailed balance with an ideal gas, assuming that every collision sticks with no barrier, on 15 sites a nm². It may react sooner. The adsorbate's atoms vibrate harmonically on a rigid slab, with imaginary modes and those under 50 cm⁻¹ raised to that, which understates the entropy of what is loosely bound.", "°C": [200, 300, 400], "rev-vdW-DF2_zero_point_change_on_adsorbing_eV": 0.01, "free_energy_of_adsorption_at_10_Pa_eV": {"rev-vdW-DF2": [0.87, 1.1, 1.34], "r²SCAN+rVV10": [0.85, 1.09, 1.32], "optB88-vdW": [0.82, 1.06, 1.29]}, "log10_rate_constant_per_s": {"rev-vdW-DF2": [13.0, 13.4, 13.7], "r²SCAN+rVV10": [12.8, 13.3, 13.6], "optB88-vdW": [12.5, 13.0, 13.3], "range": [0.5, 0.4, 0.4]}, "unbound_at_this_structure_or_too_weakly_bound_for_a_rate_in": ["RPBE"]}, "in_rev-vdW-DF2": {"bonded": "I to 1 Nb", "bonds_to_the_slab_Å": {"I5–Nb(s)": [3.12]}, "own_bonds_Å": {"F1–Si2": 1.58, "Si2–F3": 1.58, "Si2–F4": 1.58, "Si2–I5": 2.47}, "bader_charge_e": -0.04, "bader_charges_e": {"F1": -0.84, "Si2": 2.88, "F3": -0.85, "F4": -0.84, "I5": -0.39}, "work_function_eV": {"clean": 4.98, "with_it": 4.78}, "d_band_centre_of_the_bonded_atoms_when_clean_eV": 0.64, "largest_move_of_a_slab_atom_Å": 0.09, "wavenumbers_cm-1": "15 26 31 37 41 58 151 158 195 293 300 427 794 942 945", "poses_and_their_eV_above_it_on_the_structures_mesh": [["I to 1 Nb", 0.0], ["no bond to the slab", 0.02], ["I to 1 Nb", 0.03]], "structure_Å": "F1 0.00 0.00 3.56; Si2 -0.05 -1.58 3.52; F3 1.23 -2.11 2.75; F4 0.01 -2.12 5.01; I5 -2.10 -2.42 2.43; Nb(s) -1.68 -2.56 -0.66"}, "run_times": ["a search for a fragment's poses with the learned potential PET-MAD (92 atoms): 911 s on 16 vCPUs (Intel Xeon).", "relaxations with a learned potential, and not DFT (92 atoms): 18 s on one shared H100.", "rev-vdW-DF2 relaxation of a slab, 6 runs (87 to 92 atoms): 33 to 431 s each on 16 vCPUs (AMD EPYC, Intel Xeon).", "rev-vdW-DF2 single point on a slab, with a search for lower electronic states, 4 runs (87 to 92 atoms): 16 to 318 s each on 16 vCPUs (AMD EPYC, Intel Xeon).", "r²SCAN+rVV10 single point on a slab, with a search for lower electronic states, 2 runs (87 to 92 atoms): 89 to 287 s each on 16 vCPUs (AMD EPYC, Intel Xeon).", "optB88-vdW single point on a slab, with a search for lower electronic states, 2 runs (87 to 92 atoms): 48 to 95 s each on 16 vCPUs (AMD EPYC).", "RPBE single point on a slab, with a search for lower electronic states, 2 runs (87 to 92 atoms): 24 to 42 s each on 16 vCPUs (AMD EPYC).", "rev-vdW-DF2 force constants of an adsorbate by finite differences in the DFT code (92 atoms): 1,479 s on 16 vCPUs (Intel Xeon)."]}